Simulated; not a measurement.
{"what": "The least recoil energy that knocks Ti off a surface, as in sputtering and in the ion step of plasma atomic layer etching", "surface": "bare TiN(100), then modified (N replaced by O: 2 in the cell, or 2.8 per nm²)", "kick": "It's given to the Ti atom, along the outward normal.", "series": "Other records change the material, its ending, the modifier, its coverage, the kicked atoms or the angle.", "method": "Born–Oppenheimer molecular dynamics in plane-wave PAW DFT, with r²SCAN in VASP, a cutoff of 400 eV and no dipole correction. It has a shifted 2×2 mesh, Gaussian smearing of 0.2 eV, whose free energy it follows, and the PAW files N, O and Ti_pv.", "search": "The kicked atoms are given one common velocity, and the rest start still, at 0 K. Velocity Verlet moves them on VASP's forces, with no thermostat and a time step that keeps each move under about 0.1 Å. As bonds stretch, the electrons are solved again from spin-polarised starts, and a lower state is taken. A trial near the threshold then goes back to about where that state became the lower. The energy that it still gains is added to the outward motion of the kicked atoms and their ligands. A trial ends once the leading atom has turned back, or has come clear, with whatever it carries, by 2.5 Å more than the covalent radii's sum and at least 4 Å, or by 0.8 Å less once it's over the whole slab and pulled by under 0.2 eV/Å. One that does neither in 1.6 ps or 700 steps, or that nears the slab's next image, counts as not leaving. One that is clear counts as leaving if it has energy to spare. That is its kinetic energy along the normal, less the binding that remains and the numerical drift of the total energy, of which a hot molecule, or one with atoms that weren't kicked, is charged only its rise's share. The binding comes from the slab and the fragment calculated apart, each neutral and as it stands. Kicks are tried until one that takes it off and one that doesn't lie within 6%. That assumes that a stronger kick never does less, which can fail where the atom runs into others or can take them with it. Where that seemed likely, a weaker kick was tried too.", "limits": "This is one site and one direction, and counts only the first flight. What leaves is taken to be neutral, and the electrons stay in their lowest state that was found. Their total spin is free to change, which a real flight may be too quick for, and would then cost more. There are no vibrations, which would spread the threshold, and no spin–orbit coupling, which would lower it for a heavy open-shell atom. It isn't the ion energy at which sputtering begins, since an ion passes on only part of its energy, and that has to be turned outwards.", "check_against_measurements": "Three thresholds in r²SCAN were checked against electron-beam damage. A threshold's largest part is the energy to free an atom, which was checked by 24 elements' cohesive energies, without zero-point or spin–orbit terms. In r²SCAN those are a mean of 0.36 eV (6%) off, and the differences between elements 0.51 eV (25%), of which 94% have the right sign. The three thresholds meet the marks that were set beforehand, and those differences miss theirs, of 20%. Neither check has a surface of this sort, so it's unchecked.", "slab": "Ti₃₂N₃₀O₂, over 71 Å². The slab was cut from the bulk crystal, with 4 atomic layers. The lowest 2 are held at the bulk's places. The modified layer is the lowest, in r²SCAN+rVV10 in our DFT code, of those that learned potentials proposed after 8,109 trial structures. A plasma leaves a layer that is less ordered, and often thicker. Its lattice is r²SCAN+rVV10's, from our DFT code. Its free atoms were relaxed in r²SCAN in VASP, to a largest force of 0.03 eV/Å.", "threshold_in_r²SCAN": {"eV": 8.01, "between_eV": [7.795, 8.224], "found": "as the middle of those two kicks, to within 2.7%", "the_Ti_leaves_just_above_it_as": "Ti", "ratio_to_the_frozen_removal_energy": 0.98}, "the_kicked_atoms": {"about": "In r²SCAN, before the kick. Bonds are judged by distance, up to 1.25 times the covalent radii's sum, but none is counted between a compound's cations, and only one for an H on a non-metal. Bader's charges scatter by about 0.1 e between like atoms.", "kicked_mass_Da": 47.9, "depth_of_the_Ti_under_the_highest_atom_Å": 0.22, "bonds_to_the_rest_Å": {"Ti–N": [2.02, 2.02, 2.03], "Ti–O": [2.19, 2.19]}, "Bader_charges_e": {"the_kicked_Ti": 1.74, "mean_of_the_atoms_that_hold_it": {"N": -1.76, "O": -1.42}}}, "frozen_removal_energy": {"about": "The energy to take the kicked atoms far away with every atom frozen, theirs and the slab's, as single points on the r²SCAN structure. The slab and the free atoms are each neutral, and each the lowest that a few starting spins led to. The other methods start from r²SCAN's electronic states, and only rVV10 has long-range dispersion. Nothing relaxes, so it's more than a desorption energy.", "eV": {"r²SCAN": 8.21, "r²SCAN+rVV10": 8.52, "PBEsol": 9.69, "RPBE": 7.76}, "the_methods": "agree that it costs energy", "spread_eV": 1.93, "spread_%_of_r²SCAN's": 23.5, "moments_in_r²SCAN_μB": {"free Ti": 4, "the slab that is left": 0.02}, "note": "That is r²SCAN's lowest state of the free atom, but the real one's has 2 unpaired electrons, by ASE's table."}, "trials_in_r²SCAN": [{"kick_eV": 7.795, "outcome": "the Ti turned back", "after_fs": 509, "steps_calculated": 191, "highest_rise_Å": 4.88, "gained_by_changes_of_spin_state_eV": 0.07, "drift_of_the_total_energy_%_of_the_kick": 0.9}, {"kick_eV": 8.224, "outcome": "Ti leaves", "after_fs": 167, "steps_calculated": 70, "highest_rise_Å": 4.52, "kinetic_energy_along_the_normal_eV": 0.6, "binding_that_remains_eV": 0.13, "spare_eV": 0.3, "gained_by_changes_of_spin_state_eV": 0.07, "drift_of_the_total_energy_%_of_the_kick": 2.1}, {"kick_eV": 11.79, "outcome": "Ti leaves", "after_fs": 89, "steps_calculated": 49, "highest_rise_Å": 4.37, "kinetic_energy_along_the_normal_eV": 3.88, "binding_that_remains_eV": 0.15, "spare_eV": 3.77, "gained_by_changes_of_spin_state_eV": 0.3, "drift_of_the_total_energy_%_of_the_kick": -0.3}], "the_slowest_flight_that_left": {"about": "In r²SCAN, after the kick of 8.224 eV. The rise, the kinetic energy and the pull are along the normal, for the centre of mass of the kicked atoms with any ligands that hung on them, less any that have broken away. Their moment is that within the PAW spheres, which hold only part of it.", "columns": ["fs", "rise_Å", "kinetic_energy_eV", "the_cell's_potential_energy_eV", "pull_back_eV_per_Å", "moment_μB"], "rows": [[9.3, 0.52, 7.31, 0.9, 2.13, 0.84], [19.67, 1.06, 5.85, 2.29, 3.27, 1.31], [29.48, 1.5, 4.33, 3.67, 3.41, 1.65], [43.69, 2.03, 2.7, 5.06, 2.78, 2.0], [60.44, 2.52, 1.68, 5.99, 1.39, 2.3], [82.9, 3.04, 1.13, 6.58, 0.95, 2.42], [108.16, 3.54, 0.83, 6.85, 0.41, 2.48], [136.23, 4.03, 0.68, 7.07, 0.3, 2.51], [167.1, 4.52, 0.6, 7.1, 0.07, 2.52]], "hardest_pull_eV_per_Å": 3.53, "at_a_rise_of_Å": 1.32, "as_Ti_comes_clear": {"angle_from_the_normal_deg": 26, "kinetic_energy_of_its_sideways_motion_eV": 0.14, "kinetic_energy_of_the_slab_eV": 0.56, "largest_move_of_an_atom_of_the_slab_Å": 0.24}}, "least_energy_of_a_particle_that_could_give_the_kick": {"about": "By the kinematics of one elastic head-on collision, from the r²SCAN threshold. They hold only for one direct hit from behind the atom, as by an electron that has crossed a thin foil, and aren't thresholds for a plasma's ions.", "an_ion_eV": {"He": 28.1, "Ne": 9.6, "Ar": 8.08, "Kr": 8.65, "Xe": 10.2}, "an_electron_keV": 152.0}, "tests_of_the_method": {"The frozen removal energy in r²SCAN on a shifted 4×4 mesh": {"eV": 8.33, "difference_eV": 0.12, "difference_%": 1.4}}, "structure": {"about": "In Å, with atoms counted from 0.", "cell": [[8.449, 0.0, 0.0], [0.0, 8.449, 0.0], [0.0, 0.0, 20.4]], "symbols": ["Ti", "Ti", "Ti", "Ti", "Ti", "Ti", "Ti", "Ti", "N", "N", "N", "N", "N", "N", "N", "N", "Ti", "Ti", "Ti", "Ti", "Ti", "Ti", "Ti", "Ti", "N", "N", "N", "N", "N", "N", "N", "N", "Ti", "Ti", "Ti", "Ti", "Ti", "Ti", "Ti", "Ti", "N", "N", "N", "N", "N", "N", "Ti", "Ti", "Ti", "Ti", "Ti", "Ti", "Ti", "Ti", "N", "N", "N", "N", "N", "N", "N", "N", "O", "O"], "positions": [[2.112, 4.224, 2.0], [4.224, 6.336, 2.0], [2.112, 0.0, 2.0], [4.224, 2.112, 2.0], [6.336, 4.224, 2.0], [0.0, 6.336, 2.0], [6.336, 0.0, 2.0], [0.0, 2.112, 2.0], [4.224, 4.224, 2.0], [6.336, 6.336, 2.0], [4.224, 0.0, 2.0], [6.336, 2.112, 2.0], [0.0, 4.224, 2.0], [2.112, 6.336, 2.0], [0.0, 0.0, 2.0], [2.112, 2.112, 2.0], [4.224, 4.224, 4.112], [6.336, 6.336, 4.112], [4.224, 0.0, 4.112], [6.336, 2.112, 4.112], [0.0, 4.224, 4.112], [2.112, 6.336, 4.112], [0.0, 0.0, 4.112], [2.112, 2.112, 4.112], [6.336, 4.224, 4.112], [0.0, 6.336, 4.112], [6.336, 0.0, 4.112], [0.0, 2.112, 4.112], [2.112, 4.224, 4.112], [4.224, 6.336, 4.112], [2.112, 0.0, 4.112], [4.224, 2.112, 4.112], [6.344, 4.214, 6.312], [-0.008, 6.347, 6.312], [6.356, 0.019, 6.189], [-0.019, 2.092, 6.189], [2.098, 4.211, 6.241], [4.238, 6.351, 6.241], [2.102, 0.008, 6.312], [4.234, 2.104, 6.312], [0.004, 4.212, 6.263], [2.123, 6.326, 6.255], [-0.003, 0.003, 6.262], [2.101, 2.116, 6.262], [6.332, 6.348, 6.263], [4.237, -0.004, 6.263], [0.015, 4.33, 8.29], [2.122, 6.327, 8.286], [0.105, -0.105, 8.286], [2.22, 2.127, 8.29], [4.214, 4.235, 8.286], [6.322, 6.229, 8.29], [4.118, -0.015, 8.29], [6.23, 2.218, 8.285], [6.348, 4.218, 8.501], [4.246, 6.357, 8.45], [-0.012, 6.344, 8.502], [4.213, 4.236, 6.254], [2.105, 0.012, 8.502], [2.092, 4.203, 8.449], [4.231, 2.101, 8.501], [6.339, 2.109, 6.262], [-0.04, 2.076, 8.366], [6.372, 8.489, 8.366]], "held_atoms": [0, 1, 2, 3, 4, 5, 6, 7, 8, 9, 10, 11, 12, 13, 14, 15, 16, 17, 18, 19, 20, 21, 22, 23, 24, 25, 26, 27, 28, 29, 30, 31], "kicked_atoms": [48], "direction_of_the_kick": [0, 0, 1], "moves_of_over_0.2_Å_by_the_end_of_the_trial_at_8.224_eV": {"Ti 48": [0.6, -0.58, 4.52], "N 56": [-0.02, -0.09, -0.21], "N 58": [0.09, 0.02, -0.21]}}, "run_times": ["r²SCAN relaxation in VASP (64 atoms): 721 s on 32 vCPUs (AMD EPYC).", "single point in VASP (r²SCAN), 6 runs (63 to 64 atoms): 146 to 605 s each on 32 vCPUs (AMD EPYC, Intel Xeon).", "single points of a free atom or molecule in VASP, in several spin states (r²SCAN) (1 atoms): 1,972 s on 16 vCPUs (AMD EPYC).", "a leg of a r²SCAN trajectory in VASP, 15 runs (64 atoms): 2,998 to 6,670 s each on 32 vCPUs (AMD EPYC, Intel Xeon).", "single points in VASP (r²SCAN, r²SCAN+rVV10, PBEsol, RPBE), 2 runs (63 to 64 atoms): 211 to 314 s each on 32 vCPUs (AMD EPYC, Intel Xeon).", "single points of a free atom or molecule in VASP, in several spin states (r²SCAN, r²SCAN+rVV10, PBEsol, RPBE) (1 atoms): 1,097 s on 16 vCPUs (AMD EPYC).", "r²SCAN single point in VASP, with Bader's charges by critic2 (64 atoms): 137 s on 32 vCPUs (AMD EPYC)."]}